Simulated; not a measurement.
{"formula": "TiCrIrAl", "space_group": "F-43m", "property": "plasma frequency and Fermi velocity", "method": {"name": "r²SCAN", "program": "The DFT code and BoltzTraP2 26.3.1", "known_error": "In our tests on 28 metals, its plasma frequencies missed the measured ones by 13% in the median and were mostly too high, most of all in the magnets Fe and FeSn, at 1.7 and 2.6 times the measured."}, "notes": ["BoltzTraP2 interpolated the bands from 213 irreducible k-points. The sums over the Fermi surface are at 300 K, without spin–orbit coupling, averaged over magnetic domains. The plasma frequency is Drude's, unscreened. All electrons are taken to have one mean free path λ, which isn't calculated. Correlations that make electrons heavier are left out.", "These are the figures of the magnetic order that is given, and can change much with that order.", "The remaining notes are on the crystal's structure and ground state.", "r²SCAN puts the magnetic metals Cr, Fe and Co too low in energy beside many of their compounds, so one that has been made can seem unstable, most of all where that element is among its competing phases.", "r²SCAN can give a metal moments that are too large, or that the real one lacks, and can choose the wrong order."], "caution": "The crystal's structure or ground state is in some doubt; see the notes after the results.", "values": {"plasma_frequency_eV": 1.4, "rms_fermi_velocity_1e5_m_per_s": 1.21, "resistivity_times_mean_free_path_1e-16_ohm_m2": 32.8, "spin_polarisation_of_current_percent": -100}, "structure": {"cell": {"a": 6.081}, "sites": [["Ti", "4a", 0, 0, 0], ["Cr", "4c", 0.25, 0.25, 0.25], ["Ir", "4d", 0.75, 0.75, 0.75], ["Al", "4b", 0.5, 0.5, 0.5]], "relaxed_in": "r²SCAN", "starting_structure": "a calculated one from the Open Quantum Materials Database"}, "ground_state": {"method": "r²SCAN", "program": "dft", "energy_above_hull_meV_per_atom": 38, "magnetic_order": "ferromagnetic", "kind_of_order_is_decided_in_this_method": false}, "notes_on_the_results": {"notes": ["The mean plasma frequency is 0.00 eV for the majority spin and 1.40 eV for the minority spin, which add in squares. In these sums the two spins have 0.00 and 0.72 states per eV and atom. With one relaxation time, the current's spin polarisation is 100%, in favour of the minority spin.", "The remaining notes are on the crystal's structure and ground state.", "The magnetic order is undecided, since the lowest states are too close to rank with confidence.", "A distortion to a lower symmetry shifts atoms by up to 0.06 Å, which is averaged out in the structure that is given.", "Spin–orbit coupling takes the ground state's density of states at the Fermi level from 0.69 to 0.29 per eV per atom. So large a change may come from a sharp peak, and is then unreliable."]}, "run_times": {"this_property": ["r²SCAN single point with band energies, 3 runs (8 atoms, 864 k-points, spin-polarised): from 19 s (bands at 98 k-points) to 34 s (bands at 320 k-points) on 16 vCPUs (AMD EPYC), summing to 78 s.", "BoltzTraP2, band interpolation and Boltzmann transport, 2 runs (8 atoms, 11 bands): 4 s (98 irreducible k-points) and 4 s (213 irreducible k-points) on 4 vCPUs (AMD EPYC).", "Together these used 21 vCPU-minutes."]}}